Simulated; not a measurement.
{"material": "amorphous SiO₂/largely crystalline HfO₂ with an oxide layer of 75% Lu and 25% Sn", "family": "dipole layers between amorphous silica and largely crystalline hafnia", "design": {"dopant": "Sn", "codopant": "Lu", "share": 75}, "added_cations_1e14_per_cm2": {"Lu": 5.44, "Sn": 1.81}, "method": "Learned potentials made this structure. NEP89 quenched the two films, and PET-MAD relaxed them, and then, with every mass set to 25 u, melted the middle of the stack at 5000 K, held it at 3200 K for 4.5 ps, cooled it to 1400 K in 9 ps and then to 100 K, and relaxed it. r²SCAN at 500 eV (PAW, Γ point, dipole correction) then relaxed it for up to 12 steps, towards 0.12 eV/Å. Atoms tagged 0 stayed where the potentials put them, and those tagged 2 moved as one body. The undoped stacks' and crystalline oxides' values were calculated beforehand in the DFT code, with the same PAW files. A threshold shift is the vacuum step of a blank, which is the same stack with a layer of HfO₂, less this stack's.", "check_against_measurements": "This method missed its check: for six elements, differences between mean shifts were 0.32 V off, where 0.25 was allowed and predicting no change gives 0.44. That supports a large change's direction, and not its size. The other quantities are unchecked. No measured shift was compared for Lu. No measured shift was compared for Sn.", "limits": "There is no silicon channel, gate metal or fixed charge, and the layer was put at the interface by hand. The potentials have no explicit long-range electrostatics. PET-MAD's energies favour large dipoles more than r²SCAN's do, so it probably exaggerates differences between layers. The slab's free faces can set its gap. The melt's height is fixed by an assumed volume for each oxide, which the added thickness mostly repeats.", "note": "This is one small glass. Its step scatters from glass to glass by 0.6 to 1.2 V, depending on the layer, so only the mean of many is a prediction. A state's shares are as the DFT code divides it among the atoms, and another division would give other shares.", "zero_of_the_shifts": "The blank only adds HfO₂ to HfO₂, which should shift nothing, yet its vacuum step lies 0.26 ± 0.05 V from that of the stack with no layer, for an unknown cause. So the zero of these shifts is unsure by about that much, and those from the blank were mostly more negative than the measured ones.", "threshold_shift_of_all_cells_V": {"mean": -0.332, "standard_error": 0.072, "cells": 120, "mean_from_the_stack_with_no_layer": -0.061}, "r2SCAN": {"vacuum_step_hafnia_less_silica_eV": -0.512, "slab_gap_eV": 1.452, "highest_filled_state_shares": {"O": 0.95, "Si": 0.0, "Hf": 0.05, "Lu": 0.0, "Sn": 0.0}, "lowest_empty_state_shares": {"O": 0.54, "Si": 0.0, "Hf": 0.05, "Lu": 0.01, "Sn": 0.39}, "threshold_shift_V": -1.31, "largest_force_left_eV_per_angstrom": 0.228, "dopants": {"Lu": {"effective_coordination_number": 5.08, "oxygen_bond_angstrom": 2.188, "share_of_its_oxygens_on_Si": 0.42, "share_of_its_oxygens_on_Hf": 0.65}, "Sn": {"effective_coordination_number": 4.18, "oxygen_bond_angstrom": 2.006, "share_of_its_oxygens_on_Si": 0.22, "share_of_its_oxygens_on_Hf": 0.56}}, "Si_O_Si_bridges": 40, "oxygens_on_one_Si": 16, "O_O_bonds": 0}, "structure_from_the_learned_potentials": {"cell_angstrom": [10.5, 10.5, 29.0], "elements": "O O Si O O O O O O Si Si Si Si O O Si O Si O O O Si Si O O Si O O Si O O O O Si O Si Si O O Si O O O O O O O O Si O O O Si O O O O Si Si Si Si O Si Si O O O O O Si O O Hf O O Hf O Hf Hf O O O Hf Hf O O Hf O Hf O Hf O O O Hf O Hf O O O O O Hf O O O O O O O O O O O O O O O O Hf O O Hf Hf O O O Hf O O Hf Hf O O O Hf O O Hf Hf O Hf Hf Hf Lu O O O Lu Lu Lu Sn O O Sn O O Lu O O O O Lu O O", "tags": "110010010100100011101110111010101001111001101001011001010110000100111010212121212121211122222212111112212222111211112111111211222211222212212122111111111111111111111", "positions_angstrom": [[7.924, 5.772, 9.026], [4.277, 8.439, 9.829], [0.344, 5.976, 6.129], [9.718, 9.804, 5.318], [6.691, 2.337, 9.643], [4.152, 6.838, 7.816], [7.251, 0.693, 5.202], [6.136, 4.72, 10.488], [0.529, 8.757, 7.437], [5.608, 0.036, 10.956], [0.458, 9.596, 8.809], [3.5, 6.407, 6.389], [6.618, 2.591, 15.015], [6.832, 5.11, 6.68], [0.654, 3.058, 7.861], [5.507, 4.121, 6.548], [6.569, 10.183, 9.696], [9.103, 9.858, 10.907], [3.698, 6.686, 15.003], [6.113, 8.684, 7.822], [3.017, 1.775, 8.382], [5.582, 3.518, 9.609], [7.241, 5.896, 10.503], [4.323, 5.068, 5.932], [0.253, 3.349, 19.611], [1.306, 9.264, 11.641], [0.756, 1.873, 16.979], [5.189, 3.599, 8.056], [1.42, 1.956, 8.717], [5.562, 2.706, 5.676], [7.539, 1.375, 14.516], [8.28, 10.356, 7.406], [6.56, 1.043, 11.855], [6.818, 10.139, 8.089], [4.544, 0.043, 5.286], [3.349, 1.888, 10.003], [2.851, 4.666, 17.339], [5.385, 9.28, 11.982], [9.576, 9.107, 9.542], [5.759, 1.071, 5.839], [3.595, 9.379, 7.436], [7.691, 3.456, 15.966], [8.295, 5.9, 11.725], [9.48, 6.137, 7.059], [2.289, 9.958, 12.723], [8.721, 3.647, 7.41], [3.735, 7.748, 5.427], [1.582, 9.314, 10.015], [0.486, 8.895, 5.802], [1.746, 2.11, 10.344], [6.265, 7.17, 10.758], [1.92, 6.02, 6.607], [4.563, 8.34, 8.24], [8.747, 0.842, 10.42], [1.916, 9.595, 5.358], [4.219, 3.162, 10.4], [0.292, 7.362, 5.233], [4.888, 7.858, 11.231], [7.651, 1.914, 10.876], [8.717, 0.44, 5.934], [3.476, 9.358, 5.808], [0.119, 4.393, 5.651], [10.071, 3.192, 6.645], [1.9, 0.215, 14.202], [9.642, 1.796, 5.932], [0.574, 0.648, 8.433], [3.856, 7.065, 12.151], [4.162, 0.618, 10.566], [1.019, 7.7, 12.137], [8.234, 5.179, 7.547], [10.403, 10.025, 11.868], [5.866, 0.78, 7.436], [6.728, 5.968, 22.271], [9.833, 2.769, 14.309], [4.979, 7.081, 21.98], [8.745, 5.428, 16.169], [6.726, 4.594, 23.743], [5.169, 5.29, 19.459], [1.48, 3.304, 23.371], [8.602, 2.311, 18.371], [3.23, 4.595, 23.742], [4.257, 8.798, 17.22], [8.479, 8.554, 23.367], [1.61, 1.741, 18.765], [1.482, 9.809, 21.784], [10.338, 4.212, 16.293], [8.796, 3.866, 19.644], [5.87, 9.527, 15.268], [3.228, 5.968, 22.269], [3.228, 9.844, 23.743], [10.229, 0.721, 22.267], [10.229, 4.597, 23.744], [3.229, 2.154, 23.798], [6.729, 7.404, 23.796], [5.991, 7.987, 16.647], [1.48, 4.558, 21.787], [9.385, 2.124, 16.34], [10.082, 5.853, 20.07], [7.009, 5.725, 20.24], [2.501, 3.654, 18.572], [9.153, 5.777, 14.236], [8.477, 4.559, 21.788], [8.479, 3.304, 23.371], [6.03, 6.839, 18.404], [10.229, 2.156, 23.795], [3.228, 7.403, 23.794], [4.979, 1.832, 21.981], [10.229, 7.407, 23.795], [9.178, 8.662, 19.504], [5.967, 0.603, 17.808], [1.592, 4.989, 13.46], [8.477, 9.808, 21.783], [1.902, 5.945, 17.752], [0.174, 0.547, 19.728], [3.393, 1.213, 17.767], [3.138, 1.099, 20.178], [8.478, 7.083, 21.979], [3.264, 5.801, 20.145], [5.516, 3.375, 19.226], [10.001, 9.03, 15.965], [9.242, 7.181, 16.993], [6.669, 0.812, 20.219], [1.167, 3.507, 14.691], [6.728, 0.718, 22.27], [0.424, 10.316, 14.727], [0.947, 8.986, 17.553], [10.228, 9.847, 23.737], [1.48, 8.554, 23.367], [4.978, 9.806, 21.786], [1.48, 1.835, 21.98], [8.09, 7.091, 18.849], [1.384, 5.068, 19.685], [4.98, 4.556, 21.785], [6.73, 2.154, 23.797], [6.729, 9.845, 23.742], [4.979, 8.552, 23.369], [8.627, 8.63, 14.502], [8.478, 1.835, 21.979], [3.228, 0.718, 22.271], [4.526, 0.333, 16.382], [1.478, 7.084, 21.978], [4.984, 1.5, 19.352], [10.228, 5.969, 22.271], [4.98, 3.303, 23.369], [8.386, 4.062, 13.254], [5.187, 2.188, 15.61], [4.407, 5.13, 17.443], [9.05, 0.142, 16.719], [8.009, 0.116, 18.717], [2.478, 7.864, 16.585], [9.379, 7.406, 12.92], [0.628, 9.074, 19.623], [8.391, 3.139, 11.473], [2.973, 10.073, 15.243], [2.323, 6.828, 13.517], [6.303, 3.798, 13.928], [7.378, 8.755, 17.785], [4.954, 4.979, 15.317], [2.058, 1.821, 14.067], [8.132, 9.012, 11.863], [2.793, 4.084, 15.854], [6.62, 6.227, 15.772], [7.172, 9.967, 13.707], [8.356, 5.086, 18.193], [1.054, 7.664, 14.94]]}, "structure_after_r2SCAN": {"cell_angstrom": [10.5, 10.5, 29.0], "elements": "O O Si O O O O O O Si Si Si Si O O Si O Si O O O Si Si O O Si O O Si O O O O Si O Si Si O O Si O O O O O O O O Si O O O Si O O O O Si Si Si Si O Si Si O O O O O Si O O Hf O O Hf O Hf Hf O O O Hf Hf O O Hf O Hf O Hf O O O Hf O Hf O O O O O Hf O O O O O O O O O O O O O O O O Hf O O Hf Hf O O O Hf O O Hf Hf O O O Hf O O Hf Hf O Hf Hf Hf Lu O O O Lu Lu Lu Sn O O Sn O O Lu O O O O Lu O O", "tags": "110010010100100011101110111010101001111001101001011001010110000100111010212121212121211122222212111112212222111211112111111211222211222212212122111111111111111111111", "positions_angstrom": [[7.951, 5.775, 9.017], [4.321, 8.471, 9.821], [0.344, 5.976, 6.129], [9.718, 9.804, 5.318], [6.698, 2.427, 9.632], [4.152, 6.838, 7.816], [7.251, 0.693, 5.202], [6.159, 4.802, 10.508], [0.529, 8.757, 7.437], [5.696, 0.133, 10.958], [0.458, 9.596, 8.809], [3.5, 6.407, 6.389], [7.14, 2.989, 14.892], [6.832, 5.11, 6.68], [0.654, 3.058, 7.861], [5.507, 4.121, 6.548], [6.643, 10.245, 9.695], [9.178, 9.984, 10.864], [4.103, 7.11, 14.875], [6.113, 8.684, 7.822], [3.033, 1.796, 8.366], [5.584, 3.608, 9.616], [7.312, 5.945, 10.505], [4.323, 5.068, 5.932], [0.805, 3.99, 19.447], [1.424, 9.403, 11.622], [1.436, 2.336, 16.736], [5.189, 3.599, 8.056], [1.435, 1.952, 8.707], [5.562, 2.706, 5.676], [8.128, 1.916, 14.19], [8.28, 10.356, 7.406], [6.678, 1.158, 11.836], [6.818, 10.139, 8.089], [4.544, 0.043, 5.286], [3.383, 1.948, 9.984], [3.536, 5.132, 17.148], [5.459, 9.377, 11.946], [9.584, 9.136, 9.549], [5.759, 1.071, 5.839], [3.595, 9.379, 7.436], [8.264, 3.778, 15.854], [8.455, 5.999, 11.651], [9.48, 6.137, 7.059], [2.478, 10.111, 12.625], [8.721, 3.647, 7.41], [3.735, 7.748, 5.427], [1.612, 9.352, 9.987], [0.486, 8.895, 5.802], [1.77, 2.113, 10.33], [6.398, 7.264, 10.741], [1.92, 6.02, 6.607], [4.563, 8.34, 8.24], [8.829, 0.965, 10.377], [1.916, 9.595, 5.358], [4.203, 3.262, 10.38], [0.292, 7.362, 5.233], [5.019, 7.96, 11.204], [7.72, 2.045, 10.814], [8.717, 0.44, 5.934], [3.476, 9.358, 5.808], [0.119, 4.393, 5.651], [10.071, 3.192, 6.645], [2.338, 0.425, 14.111], [9.642, 1.796, 5.932], [0.574, 0.648, 8.433], [4.02, 7.128, 12.118], [4.262, 0.725, 10.545], [1.166, 7.862, 12.18], [8.234, 5.179, 7.547], [10.49, 10.141, 11.832], [5.866, 0.78, 7.436], [7.445, 6.698, 22.02], [10.501, 3.011, 14.17], [5.697, 7.812, 21.729], [9.334, 5.692, 16.063], [7.444, 5.325, 23.492], [5.853, 5.865, 19.247], [2.198, 4.035, 23.12], [9.263, 2.631, 18.134], [3.947, 5.326, 23.491], [4.944, 9.162, 17.062], [9.197, 9.285, 23.116], [2.296, 2.298, 18.54], [2.199, 10.54, 21.533], [10.915, 4.547, 16.124], [9.326, 4.041, 19.495], [6.428, 9.994, 15.101], [3.945, 6.698, 22.017], [3.946, 10.575, 23.492], [10.946, 1.452, 22.016], [10.946, 5.328, 23.492], [3.947, 2.885, 23.546], [7.447, 8.135, 23.545], [6.707, 8.403, 16.429], [2.198, 5.289, 21.536], [10.012, 2.46, 16.128], [10.954, 6.843, 19.817], [7.649, 6.415, 20.048], [3.165, 4.164, 18.416], [9.592, 5.979, 14.098], [9.195, 5.29, 21.537], [9.197, 4.034, 23.119], [6.811, 7.334, 18.142], [10.947, 2.887, 23.544], [3.946, 8.134, 23.542], [5.697, 2.563, 21.729], [10.947, 8.138, 23.544], [9.797, 9.252, 19.303], [6.513, 0.895, 17.706], [2.042, 5.204, 13.422], [9.195, 10.539, 21.532], [2.54, 6.383, 17.494], [0.837, 1.209, 19.645], [3.987, 1.71, 17.548], [3.828, 1.719, 19.952], [9.196, 7.814, 21.728], [3.938, 6.432, 19.876], [6.261, 3.948, 19.001], [10.36, 9.267, 15.866], [9.988, 7.403, 16.878], [7.434, 1.6, 19.977], [1.84, 3.698, 14.652], [7.446, 1.449, 22.019], [0.884, 10.624, 14.73], [1.783, 9.402, 17.842], [10.946, 10.578, 23.485], [2.198, 9.285, 23.116], [5.696, 10.536, 21.535], [2.198, 2.566, 21.729], [8.883, 7.509, 18.69], [2.019, 5.684, 19.447], [5.697, 5.287, 21.534], [7.447, 2.885, 23.545], [7.447, 10.576, 23.491], [5.697, 9.282, 23.118], [9.063, 8.937, 14.424], [9.196, 2.566, 21.728], [3.946, 1.449, 22.02], [5.044, 0.637, 16.244], [2.196, 7.815, 21.727], [5.666, 2.071, 19.13], [10.946, 6.7, 22.02], [5.697, 4.034, 23.118], [8.953, 4.166, 13.117], [5.787, 2.414, 15.48], [5.07, 5.642, 17.237], [9.648, 0.555, 16.562], [8.55, 0.536, 18.468], [3.086, 8.352, 16.463], [9.514, 7.565, 12.778], [1.162, 9.746, 19.644], [8.482, 3.279, 11.361], [3.455, 10.297, 15.141], [2.577, 7.081, 13.531], [6.812, 4.2, 13.841], [8.298, 9.118, 17.346], [5.497, 5.512, 15.044], [2.644, 2.005, 13.919], [8.204, 9.176, 11.841], [3.48, 4.436, 15.713], [7.189, 6.677, 15.511], [7.709, 10.432, 13.604], [9.037, 5.427, 18.168], [1.479, 8.029, 14.99]]}, "run_times": ["melt and quench of 2 cells with the learned potential PET-MAD, 64 runs (165 atoms): 3,863 to 7,156 s each on 4 vCPUs (AMD EPYC).", "r²SCAN relaxation, 128 runs (165 atoms): 141 to 1,082 s each on 16 vCPUs (AMD EPYC, Intel Xeon).", "HSE06 single point, 4 runs (165 atoms): 471 to 678 s each on 16 vCPUs (AMD EPYC)."]}